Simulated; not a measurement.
{"material": "amorphous SiO₂/largely crystalline HfO₂ with an oxide layer of 75% Sm and 25% Rb", "family": "dipole layers between amorphous silica and largely crystalline hafnia", "design": {"dopant": "Rb", "codopant": "Sm", "share": 75}, "added_cations_1e14_per_cm2": {"Rb": 1.81, "Sm": 5.44}, "method": "Learned potentials made this structure. NEP89 quenched the two films, and PET-MAD relaxed them, and then, with every mass set to 25 u, melted the middle of the stack at 5000 K, held it at 3200 K for 4.5 ps, cooled it to 1400 K in 9 ps and then to 100 K, and relaxed it. r²SCAN in our DFT code at 500 eV (PAW, Γ point, dipole correction) then relaxed it for up to 12 steps, towards 0.12 eV/Å. Atoms tagged 0 stayed where the potentials put them, and those tagged 2 moved as one body. The undoped stacks' and crystalline oxides' values were calculated beforehand in our DFT code, with the same PAW files. A threshold shift is the vacuum step of a blank, which is the same stack with a layer of HfO₂, less this stack's. The learned potential is poor for open 4f shells, so it melted Y in place of Sm, and only the DFT relaxation tells the two apart. There Sm is trivalent, with its 4f electrons held in the core, so their levels are left out of the gap.", "check_against_measurements": "This method missed its check: for six elements, differences between mean shifts were 0.32 V off, where 0.25 was allowed and predicting no change gives 0.44. That supports a large change's direction, and not its size. The other quantities are unchecked. No measured shift was compared for Rb. No measured shift was compared for Sm.", "limits": "There is no silicon channel, gate metal or fixed charge, and the layer was put at the interface by hand. The potentials have no explicit long-range electrostatics. PET-MAD's energies favour large dipoles more than r²SCAN's do, so it probably exaggerates differences between layers. The slab's free faces can set its gap. The melt's height is fixed by an assumed volume for each oxide, which the added thickness mostly repeats.", "note": "This is one small glass. Its step scatters from glass to glass by 0.6 to 1.2 V, depending on the layer, so only the mean of many is a prediction. A state's shares are as our DFT code divides it among the atoms, and another division would give other shares.", "caution": "Some of these results are doubtful; see the notes after them.", "zero_of_the_shifts": "The blank only adds HfO₂ to HfO₂, which should shift nothing, yet its vacuum step lies 0.26 ± 0.05 V from that of the stack with no layer, for an unknown cause. So the zero of these shifts is unsure by about that much, and those from the blank were mostly more negative than the measured ones.", "threshold_shift_of_all_cells_V": {"mean": -0.799, "standard_error": 0.088, "cells": 126, "mean_from_the_stack_with_no_layer": -0.53}, "r2SCAN": {"vacuum_step_hafnia_less_silica_eV": -0.114, "slab_gap_eV": 3.996, "highest_filled_state_shares": {"O": 0.95, "Si": 0.0, "Hf": 0.05, "Sm": 0.0, "Rb": 0.0}, "lowest_empty_state_shares": {"O": 0.65, "Si": 0.11, "Hf": 0.07, "Sm": 0.13, "Rb": 0.04}, "threshold_shift_V": -1.813, "largest_force_left_eV_per_angstrom": 0.102, "dopants": {"Rb": {"effective_coordination_number": 7.49, "oxygen_bond_angstrom": 3.015, "share_of_its_oxygens_on_Si": 0.62, "share_of_its_oxygens_on_Hf": 0.44}, "Sm": {"effective_coordination_number": 5.16, "oxygen_bond_angstrom": 2.302, "share_of_its_oxygens_on_Si": 0.5, "share_of_its_oxygens_on_Hf": 0.5}}, "Si_O_Si_bridges": 43, "oxygens_on_one_Si": 10, "O_O_bonds": 0}, "structure_from_the_learned_potentials": {"cell_angstrom": [10.5, 10.5, 29.0], "elements": "O O O O Si O O Si Si Si O O Si O O O O Si Si O O O O O Si Si O Si O O O O O Si Si Si O Si Si Si Si O O O O O O Si O O O O O O O O O O Si Si Si O O Si O O Si O O O Si O O O O O Hf O O Hf O O O O Hf O O O O O O O Hf O Hf O Hf O O Hf O O Hf Hf Hf Hf O Hf Hf O O Hf O O Hf O O O O O O Hf Hf O Hf O O O O O Hf Hf Hf O O Hf O Hf O O Hf O O O O Sm O Sm O O Sm O O Sm Rb Sm O O O O Sm Rb", "tags": "101101000001100010010001011001010111111110001101100101011110111010010001211112222122122111112211122211121112211212122121211121121212222212211222111111111111111111", "positions_angstrom": [[1.224, 5.554, 10.701], [8.428, 9.501, 7.263], [1.056, 2.589, 9.587], [4.527, 6.395, 12.355], [6.46, 1.243, 5.787], [9.417, 5.069, 12.057], [7.334, 5.438, 5.504], [0.918, 10.482, 6.301], [5.293, 10.36, 8.031], [8.407, 6.592, 5.962], [3.147, 2.494, 5.87], [0.982, 4.745, 18.968], [9.128, 8.157, 10.212], [2.041, 4.934, 5.84], [6.105, 4.55, 7.753], [6.341, 0.931, 7.379], [5.286, 10.399, 9.651], [0.314, 2.493, 8.114], [7.405, 8.448, 7.959], [2.155, 10.462, 9.66], [0.814, 1.424, 7.023], [8.409, 8.034, 5.132], [5.873, 8.886, 7.57], [4.99, 5.278, 9.964], [0.693, 5.272, 6.708], [6.447, 0.06, 10.809], [5.984, 1.39, 11.737], [3.574, 0.929, 5.915], [9.287, 2.164, 8.507], [4.952, 2.699, 9.522], [3.861, 0.274, 7.391], [3.435, 1.767, 11.34], [2.281, 0.068, 5.403], [1.136, 9.329, 9.132], [6.155, 9.627, 15.739], [0.607, 5.08, 12.142], [5.098, 9.473, 14.527], [0.901, 6.555, 9.472], [8.416, 2.104, 9.892], [8.423, 6.326, 12.488], [2.548, 0.377, 11.196], [7.872, 6.982, 7.454], [10.147, 10.115, 5.352], [5.003, 0.852, 5.117], [7.78, 0.603, 10.059], [1.757, 7.917, 9.641], [0.218, 3.897, 7.372], [4.885, 2.416, 11.101], [1.126, 0.939, 11.766], [9.927, 5.966, 5.937], [1.153, 6.205, 7.935], [8.861, 7.728, 11.775], [7.592, 0.254, 5.126], [3.198, 9.73, 12.038], [3.555, 4.084, 7.88], [7.438, 3.257, 10.362], [6.488, 9.342, 11.805], [6.99, 5.653, 11.972], [0.584, 2.314, 11.136], [6.264, 4.364, 6.122], [5.369, 5.358, 11.546], [10.172, 9.385, 9.932], [9.804, 6.844, 9.566], [4.898, 4.13, 8.794], [9.471, 2.19, 11.196], [6.743, 2.852, 5.672], [3.355, 4.049, 6.255], [0.98, 3.478, 12.219], [0.94, 9.397, 7.505], [4.732, 4.597, 5.566], [8.635, 9.6, 5.654], [7.678, 8.434, 9.552], [4.531, 9.584, 22.068], [8.47, 2.7, 17.485], [10.136, 0.822, 16.544], [5.756, 4.613, 20.171], [9.717, 4.281, 18.135], [7.3, 0.838, 23.828], [2.002, 9.582, 21.862], [0.76, 2.584, 23.45], [7.3, 7.84, 23.839], [6.021, 7.796, 19.129], [7.3, 4.333, 23.834], [4.857, 4.338, 23.876], [7.006, 9.603, 19.78], [4.857, 7.832, 23.879], [4.536, 2.586, 22.063], [8.145, 9.779, 18.127], [0.358, 10.051, 18.591], [8.677, 4.748, 19.836], [3.132, 4.355, 20.309], [0.38, 8.191, 16.259], [6.005, 2.585, 23.456], [9.779, 9.584, 22.071], [4.795, 4.305, 18.551], [0.774, 7.608, 19.556], [7.146, 2.522, 15.99], [4.858, 0.837, 23.879], [7.251, 6.093, 21.879], [6.004, 9.584, 23.46], [8.35, 7.796, 20.166], [2.762, 8.994, 17.912], [9.31, 0.955, 18.446], [0.755, 6.085, 23.452], [1.922, 2.768, 19.735], [4.32, 0.991, 18.075], [2.738, 0.818, 19.929], [3.417, 7.835, 22.348], [6.0, 6.086, 23.46], [0.091, 2.428, 19.025], [1.242, 0.41, 14.642], [8.664, 7.836, 22.361], [2.813, 0.803, 16.792], [7.25, 9.586, 21.875], [7.115, 6.003, 19.727], [4.534, 6.087, 22.06], [10.112, 4.338, 23.881], [6.726, 4.072, 14.812], [2.053, 7.838, 23.826], [3.357, 2.82, 18.38], [9.78, 6.088, 22.067], [2.17, 6.149, 19.768], [1.916, 9.359, 19.714], [5.265, 9.754, 17.126], [3.42, 4.336, 22.344], [8.455, 0.654, 20.249], [9.039, 6.107, 17.255], [2.007, 2.587, 21.862], [6.426, 5.306, 17.815], [2.054, 4.332, 23.819], [4.457, 7.854, 17.832], [3.422, 0.835, 22.345], [8.668, 4.337, 22.359], [10.113, 0.836, 23.879], [9.783, 2.588, 22.067], [0.759, 9.582, 23.452], [3.288, 7.881, 20.24], [8.67, 0.836, 22.356], [2.053, 0.833, 23.816], [5.56, 2.518, 17.317], [1.27, 10.091, 16.427], [2.004, 6.091, 21.866], [10.111, 7.833, 23.883], [7.256, 2.591, 21.873], [8.651, 2.318, 14.244], [4.734, 8.501, 12.748], [5.451, 0.269, 19.566], [0.13, 2.256, 15.036], [0.12, 4.18, 16.18], [4.92, 7.065, 16.154], [6.859, 6.253, 15.858], [8.513, 6.46, 14.084], [6.796, 0.641, 15.515], [9.591, 8.089, 18.213], [8.949, 9.796, 13.86], [7.643, 3.353, 12.643], [3.616, 5.98, 18.317], [5.196, 3.753, 12.03], [0.98, 5.856, 13.46], [7.271, 8.457, 15.742], [10.434, 6.228, 15.367], [3.841, 1.412, 14.321]]}, "structure_after_r2SCAN": {"cell_angstrom": [10.5, 10.5, 29.0], "elements": "O O O O Si O O Si Si Si O O Si O O O O Si Si O O O O O Si Si O Si O O O O O Si Si Si O Si Si Si Si O O O O O O Si O O O O O O O O O O Si Si Si O O Si O O Si O O O Si O O O O O Hf O O Hf O O O O Hf O O O O O O O Hf O Hf O Hf O O Hf O O Hf Hf Hf Hf O Hf Hf O O Hf O O Hf O O O O O O Hf Hf O Hf O O O O O Hf Hf Hf O O Hf O Hf O O Hf O O O O Sm O Sm O O Sm O O Sm Rb Sm O O O O Sm Rb", "tags": "101101000001100010010001011001010111111110001101100101011110111010010001211112222122122111112211122211121112211212122121211121121212222212211222111111111111111111", "positions_angstrom": [[1.254, 5.52, 10.596], [8.428, 9.501, 7.263], [1.056, 2.592, 9.575], [4.543, 6.404, 12.418], [6.46, 1.243, 5.787], [9.436, 5.169, 11.915], [7.334, 5.438, 5.504], [0.918, 10.482, 6.301], [5.293, 10.36, 8.031], [8.407, 6.592, 5.962], [3.147, 2.494, 5.87], [1.046, 5.092, 18.876], [9.152, 8.239, 10.166], [2.041, 4.934, 5.84], [6.105, 4.55, 7.753], [6.341, 0.931, 7.379], [5.276, 10.414, 9.644], [0.314, 2.493, 8.114], [7.405, 8.448, 7.959], [2.18, 10.501, 9.652], [0.814, 1.424, 7.023], [8.409, 8.034, 5.132], [5.873, 8.886, 7.57], [4.962, 5.311, 9.934], [0.693, 5.272, 6.708], [6.404, 0.056, 10.838], [5.992, 1.443, 11.709], [3.574, 0.929, 5.915], [9.287, 2.164, 8.507], [4.874, 2.7, 9.524], [3.861, 0.274, 7.391], [3.43, 1.719, 11.414], [2.281, 0.068, 5.403], [1.168, 9.369, 9.129], [6.065, 10.131, 15.476], [0.611, 5.087, 12.023], [4.846, 10.262, 14.438], [0.91, 6.596, 9.448], [8.374, 2.079, 9.847], [8.434, 6.42, 12.36], [2.524, 0.338, 11.235], [7.872, 6.982, 7.454], [10.147, 10.115, 5.352], [5.003, 0.852, 5.117], [7.758, 0.578, 10.084], [1.768, 7.948, 9.629], [0.218, 3.897, 7.372], [4.843, 2.422, 11.102], [1.07, 0.915, 11.718], [9.927, 5.966, 5.937], [1.153, 6.205, 7.935], [8.897, 7.843, 11.726], [7.592, 0.254, 5.126], [3.084, 9.594, 11.995], [3.555, 4.084, 7.88], [7.398, 3.263, 10.208], [6.394, 9.364, 11.86], [6.998, 5.745, 11.846], [0.541, 2.287, 11.098], [6.264, 4.364, 6.122], [5.343, 5.424, 11.515], [10.19, 9.46, 9.887], [9.822, 6.913, 9.541], [4.898, 4.13, 8.794], [9.426, 2.199, 11.158], [6.743, 2.852, 5.672], [3.355, 4.049, 6.255], [0.923, 3.472, 12.17], [0.94, 9.397, 7.505], [4.732, 4.597, 5.566], [8.635, 9.6, 5.654], [7.678, 8.459, 9.542], [4.627, 9.951, 21.844], [8.563, 3.04, 17.338], [10.272, 1.129, 16.32], [5.844, 4.982, 19.965], [9.809, 4.591, 17.99], [7.396, 1.205, 23.604], [2.098, 9.949, 21.638], [0.856, 2.951, 23.226], [7.395, 8.207, 23.616], [6.114, 8.149, 18.826], [7.395, 4.7, 23.61], [4.952, 4.705, 23.652], [7.101, 9.96, 19.553], [4.952, 8.199, 23.655], [4.631, 2.953, 21.839], [8.219, 10.132, 17.859], [0.477, 10.411, 18.412], [8.739, 5.128, 19.637], [3.267, 4.729, 20.071], [0.51, 8.538, 16.04], [6.101, 2.952, 23.233], [9.874, 9.951, 21.847], [4.841, 4.658, 18.374], [0.897, 7.986, 19.419], [7.221, 2.879, 15.871], [4.954, 1.204, 23.655], [7.347, 6.46, 21.655], [6.099, 9.951, 23.236], [8.4, 8.161, 19.968], [2.845, 9.325, 17.686], [9.422, 1.283, 18.219], [0.85, 6.452, 23.229], [1.999, 3.157, 19.532], [4.384, 1.36, 17.949], [2.868, 1.193, 19.704], [3.512, 8.202, 22.124], [6.095, 6.452, 23.236], [0.184, 2.761, 18.831], [1.458, 0.708, 14.44], [8.76, 8.203, 22.137], [2.911, 1.167, 16.644], [7.345, 9.953, 21.651], [7.174, 6.372, 19.516], [4.63, 6.454, 21.836], [10.208, 4.705, 23.657], [6.652, 4.324, 14.64], [2.149, 8.205, 23.602], [3.386, 3.206, 18.137], [9.876, 6.455, 21.843], [2.277, 6.517, 19.566], [2.035, 9.728, 19.515], [5.363, 10.122, 16.967], [3.516, 4.703, 22.121], [8.55, 0.986, 20.005], [9.078, 6.388, 17.039], [2.102, 2.954, 21.638], [6.408, 5.701, 17.58], [2.149, 4.699, 23.595], [4.514, 8.208, 17.559], [3.517, 1.202, 22.121], [8.763, 4.704, 22.136], [10.209, 1.203, 23.655], [9.878, 2.955, 21.843], [0.854, 9.949, 23.228], [3.416, 8.243, 19.999], [8.766, 1.203, 22.133], [2.149, 1.2, 23.592], [5.643, 2.865, 17.204], [1.421, 10.427, 16.215], [2.099, 6.458, 21.642], [10.206, 8.2, 23.66], [7.351, 2.958, 21.649], [8.751, 2.681, 14.238], [4.657, 8.581, 13.105], [5.539, 0.608, 19.402], [0.345, 2.635, 14.824], [0.332, 4.493, 16.145], [4.782, 7.522, 15.744], [6.819, 6.564, 15.57], [8.571, 6.565, 13.945], [6.878, 1.047, 15.321], [9.695, 8.407, 18.034], [9.078, 10.097, 13.735], [7.614, 3.439, 12.532], [3.664, 6.343, 18.049], [5.163, 3.799, 11.974], [1.084, 5.844, 13.309], [7.032, 8.863, 15.163], [10.585, 6.508, 15.209], [3.889, 2.232, 14.349]]}, "notes_on_the_results": {"known_limit": "Where our DFT code holds a lanthanide's 4f shell in the core, it uses pslibrary's PAW files with an added f projector. That projector was set by agreement with VASP, so a repeat in VASP isn't wholly independent. "}, "run_times": ["melt and quench of 2 cells with the learned potential PET-MAD, 64 runs (162 atoms): 2,104 to 6,999 s each on 4 vCPUs (AMD EPYC, Intel Xeon).", "r²SCAN relaxation in our DFT code, 127 runs (162 atoms): 196 to 1,359 s each on 16 vCPUs (AMD EPYC, Intel Xeon).", "HSE06 single point in our DFT code, 4 runs (162 atoms): 490 to 1,117 s each on 16 vCPUs (AMD EPYC, Intel Xeon)."]}